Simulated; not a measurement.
{"material": "amorphous Cu₆₃N₁₆Ti₁₄Ni₇", "family": "amorphous metals", "design": {"base": "Cu", "second": "Ti", "second_percent": 14, "third": "N", "third_percent": 16, "fourth": "Ni", "fourth_percent": 7}, "nominal_atomic_percent": {"Cu": 63.0, "N": 16.0, "Ni": 7.0, "Ti": 14.0}, "method": "One cell of this glass, which learned potentials quenched from the melt and DFT then relaxed. One cell's values scatter about the glass's. Where there is nitrogen, springs keep its atoms from pairing while a cell is hot, so a real melt might lose that nitrogen as gas. So fast a quench leaves more disorder than a real glass has, and the composition may really crystallise or unmix. VASP then calculated the cells in r²SCAN at one k-point, without spin. A cell counts as relaxed if no force is over 0.15 eV/Å. A learned potential proposes how the ions follow a strain, and directions in which it slides are pinned. That can leave one cell's modulus a fifth too high. The moduli are Voigt's averages, an upper bound. Neighbours are counted within the mean of their solid-angle shells (but within 0.4 Å of the sum of their covalent radii for a pair with N), and their means are over the atoms. The mean bond length is over all those pairs. The check against measurements used each kind of bond's median instead, and not this mean. The formation energy is from the elements' crystals and molecules, whose runs had their own cutoff and k-meshes, with no correction.", "check_against_measurements": {"summary": "Against measurements on amorphous metals, this method's mean error, and its root-mean-square error in a change, were: density 3% high and 9% (31 cases); Young's modulus 9% low and 17% (58 cases, and 2 with no value). Over amorphous materials of all sorts, they were 1% high and 2% for 50 bond lengths, and 1% high and 13% for 53 coordination numbers. No formation energy or thermal conductivity was compared. Magnetisations were compared almost only for alloys rich in Fe, Co and Ni. The spins start parallel, so a dilute alloy can keep a moment here and really be no ferromagnet, as Co₄₅Y₅₅ did, with 0.12 T.", "properties": {"density": {"bar": "missed, with an error in a change of 9%, against a bar of 5.5% and 80% for predicting no change", "least_change_taken_as_resolved": "10%"}, "Young's modulus": {"bar": "missed, with an error in a change of 17% (20% among films), against a bar of 11% and 81% for predicting no change", "least_change_taken_as_resolved": "22%"}}}, "caution": "Some of these results are doubtful; see the notes after them.", "atoms_in_the_cell": {"Cu": 62, "N": 16, "Ni": 7, "Ti": 14}, "density_g_per_cm3": 7.603, "youngs_modulus_gpa": null, "mean_coordination": 10.848, "mean_bond_length_angstrom": 2.546, "formation_energy_ev_per_atom": -0.273, "bulk_modulus_gpa": null, "shear_modulus_gpa": null, "failures": [], "structure_from_the_learned_potential": {"cubic_cell_side_angstrom": 10.481, "positions_angstrom": {"Cu": [[6.289, 1.553, 0.146], [5.832, 5.768, 6.683], [6.794, 1.752, 2.667], [1.493, 4.574, 6.402], [0.943, 5.287, 8.715], [7.449, 8.458, 4.792], [5.923, 4.125, 4.841], [9.886, 1.844, 10.412], [6.799, 10.033, 6.452], [0.951, 3.57, 0.829], [2.941, 4.179, 9.834], [7.73, 7.648, 7.053], [1.085, 4.788, 2.972], [7.719, 6.057, 5.02], [0.598, 0.525, 3.176], [3.627, 2.223, 8.48], [0.937, 8.025, 3.116], [9.758, 7.643, 5.514], [8.065, 2.778, 4.377], [9.249, 6.486, 9.768], [5.816, 3.172, 7.159], [7.873, 0.351, 4.303], [1.858, 1.372, 0.256], [7.839, 1.671, 6.604], [5.315, 7.047, 4.435], [3.205, 0.758, 4.294], [9.908, 4.382, 4.872], [4.25, 10.481, 6.415], [1.562, 2.951, 4.472], [4.668, 0.854, 2.17], [9.276, 7.693, 1.484], [9.937, 3.502, 7.3], [5.789, 3.556, 1.449], [3.995, 2.43, 0.485], [1.135, 2.827, 8.927], [9.616, 5.854, 7.114], [7.757, 2.596, 8.863], [10.042, 1.742, 5.251], [10.003, 2.78, 2.791], [1.284, 6.336, 4.823], [5.246, 8.189, 6.517], [1.626, 2.106, 6.686], [3.788, 2.606, 5.743], [3.681, 4.353, 7.325], [5.849, 1.564, 5.089], [5.87, 1.0, 8.203], [4.462, 2.845, 3.403], [9.475, 4.123, 9.662], [9.491, 5.038, 1.45], [5.447, 9.766, 4.247], [7.871, 4.129, 6.348], [3.33, 4.704, 4.513], [9.599, 6.361, 3.442], [9.374, 9.141, 3.528], [7.212, 7.096, 2.822], [3.515, 6.505, 6.088], [7.541, 5.193, 8.434], [8.116, 3.034, 1.016], [5.236, 5.365, 2.823], [2.332, 2.171, 2.396], [3.245, 4.419, 1.841], [9.796, 1.246, 7.944]], "N": [[2.02, 9.651, 3.917], [10.184, 10.247, 9.145], [6.597, 7.581, 0.983], [1.685, 8.678, 7.83], [3.77, 0.275, 8.275], [4.286, 8.076, 9.705], [5.973, 5.853, 9.47], [2.19, 9.952, 10.472], [0.649, 0.386, 6.556], [2.421, 6.063, 9.811], [2.455, 7.7, 1.643], [0.242, 7.807, 10.25], [8.663, 9.643, 0.908], [8.178, 8.306, 8.861], [4.626, 9.456, 1.76], [6.276, 10.039, 10.035]], "Ni": [[3.388, 8.538, 4.664], [9.358, 9.998, 6.088], [3.051, 6.581, 3.078], [7.608, 4.629, 2.943], [1.389, 7.028, 7.076], [8.913, 0.709, 1.951], [5.455, 3.969, 9.457]], "Ti": [[1.746, 0.059, 8.377], [6.355, 7.951, 9.52], [2.684, 9.632, 2.048], [6.998, 5.634, 0.637], [6.762, 9.576, 1.503], [10.095, 8.432, 8.307], [4.254, 10.093, 9.991], [8.172, 10.184, 9.52], [2.223, 8.083, 9.646], [4.534, 7.616, 1.36], [1.241, 6.346, 0.888], [0.136, 9.7, 0.457], [4.166, 6.265, 8.859], [1.306, 9.265, 5.768]]}}, "structure_relaxed_by_dft": {"cubic_cell_side_angstrom": 10.463, "positions_angstrom": {"Cu": [[6.205, 1.642, 0.11], [5.679, 5.468, 6.538], [6.776, 2.145, 2.659], [1.469, 4.793, 6.377], [1.106, 5.418, 8.643], [7.353, 8.301, 4.783], [6.131, 3.82, 4.698], [9.94, 1.822, 9.997], [6.79, 9.836, 6.49], [0.947, 3.579, 0.874], [3.188, 4.238, 10.143], [7.678, 7.448, 7.067], [0.919, 4.924, 2.951], [7.634, 5.905, 5.028], [0.348, 0.369, 3.231], [3.86, 2.217, 8.884], [0.814, 8.111, 3.08], [9.652, 7.726, 5.525], [8.327, 2.341, 4.395], [9.209, 6.53, 9.573], [5.824, 3.06, 7.173], [7.336, 0.12, 3.846], [1.819, 1.376, 0.326], [7.72, 1.522, 6.585], [5.135, 6.972, 4.472], [3.184, 0.729, 4.417], [9.889, 4.336, 4.838], [4.224, 10.318, 6.523], [1.805, 3.293, 4.493], [4.931, 0.669, 2.555], [9.263, 7.538, 1.347], [10.004, 3.349, 7.388], [5.706, 3.704, 1.297], [3.928, 2.258, 0.935], [1.401, 3.028, 9.044], [9.652, 5.777, 7.041], [7.786, 2.588, 8.786], [10.457, 1.834, 5.286], [10.032, 2.8, 2.758], [1.219, 6.456, 4.766], [5.249, 7.996, 6.615], [1.908, 2.521, 6.826], [3.952, 2.703, 5.716], [3.575, 4.222, 7.511], [5.749, 1.362, 5.06], [5.898, 0.849, 8.206], [4.347, 2.798, 3.368], [9.572, 4.198, 9.598], [9.47, 5.059, 1.391], [5.21, 9.46, 4.454], [7.957, 3.916, 6.298], [3.664, 4.857, 4.632], [9.465, 6.412, 3.466], [9.072, 9.036, 3.203], [7.133, 7.015, 2.809], [3.419, 6.46, 6.315], [7.537, 5.143, 8.289], [8.167, 3.034, 0.847], [5.267, 5.33, 2.838], [2.055, 2.038, 2.553], [3.089, 4.36, 2.104], [9.786, 0.869, 7.474]], "N": [[1.923, 9.685, 3.974], [10.161, 10.423, 9.157], [6.548, 7.564, 0.97], [1.604, 8.854, 7.772], [3.83, 0.338, 8.351], [4.276, 8.106, 9.667], [6.048, 5.874, 9.386], [2.197, 9.942, 0.062], [1.226, 0.809, 6.605], [2.504, 6.078, 9.85], [2.402, 7.727, 1.693], [0.265, 7.849, 10.12], [8.671, 9.648, 0.973], [8.165, 8.354, 8.785], [4.609, 9.412, 1.779], [6.264, 10.091, 10.063]], "Ni": [[3.08, 8.39, 4.848], [9.091, 10.108, 5.428], [3.005, 6.614, 3.098], [7.712, 4.47, 2.928], [1.298, 7.235, 6.967], [8.782, 0.836, 1.877], [5.548, 4.01, 9.365]], "Ti": [[1.822, 0.212, 8.391], [6.316, 8.034, 9.454], [2.7, 9.64, 2.137], [7.031, 5.686, 0.566], [6.733, 9.505, 1.468], [10.064, 8.584, 8.275], [4.245, 10.09, 10.096], [8.168, 10.231, 9.553], [2.231, 8.141, 9.539], [4.482, 7.549, 1.338], [1.25, 6.399, 0.834], [0.168, 9.672, 0.471], [4.223, 6.3, 8.824], [1.071, 9.587, 5.766]]}}, "notes_on_the_results": {"known_limit": "A later test found that the cells of amorphous Cu₆₃N₁₆Ti₁₄Ni₇ have partly unmixed. On average, Cu is 90% of the atoms in a cell's richer half and 38% in the other, where a random mix would give about 71% and 55%. The means over the cells may therefore depend on their size, and needn't be a uniform film's.", "why_null": "Values of youngs_modulus_gpa, bulk_modulus_gpa and shear_modulus_gpa that aren't known to be sound are left out."}, "run_times": ["melt and quench on the learned potential PET-MAD-S 1.6, 6 runs (99 to 101 atoms): 5,612 to 10,035 s each on 4 vCPUs (AMD EPYC, Intel Xeon).", "r²SCAN relaxation in VASP, 6 runs (99 to 101 atoms): 578 to 4,506 s each on 16 vCPUs (AMD EPYC, Intel Xeon).", "r²SCAN elastic constants in VASP, 6 runs (99 to 101 atoms): 1,457 to 2,183 s each on 16 vCPUs (AMD EPYC, Intel Xeon)."]}